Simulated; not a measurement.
{"property": "core-level binding energies and their shifts (XPS)", "surface": "hydroxylated monoclinic HfO₂(-111), with 2.3 terminal OH and 2.3 bridging OH per nm²", "species": "What this step leaves on the surface.", "step": "Later ligand exchange, on hydroxylated monoclinic HfO₂(-111), with 2.3 terminal OH and 2.3 bridging OH per nm²: first Hf(OtBu)₄ binds at O–H and loses OtBu as tBuOH; and in this step the grafted group loses OtBu as tBuOH to another O–H", "equation": "O–H* + O–Hf(OtBu)₃* → (O)₂Hf(OtBu)₂* + tBuOH", "notation": "A star marks what is bound to the surface. The atoms before a grafted atom count the surface's hydrogens that its ligands have taken, and it may be bonded to more. OtBu is tert-butoxo.", "molecules": ["Hf(OtBu)₄, tetrakis(tert-butoxo)hafnium", "tBuOH, tert-butanol"], "structure_from": "r²SCAN+rVV10 in our DFT code relaxed it, after a search with a learned potential. In that functional the step's energy is +1.92 eV, where a negative one is downhill. That doesn't show that the step occurs, and the product may have lower forms.", "series": ["Core levels after a step on several surfaces: first Hf(OtBu)₄ binds at X–H and loses OtBu as tBuOH; and in this step the grafted group loses OtBu as tBuOH to another X–H, changing the surface", "Core levels after a step on hydroxylated monoclinic HfO₂(-111), with 2.3 terminal OH and 2.3 bridging OH per nm²: first HfL₄ binds at O–H and loses L as HL; and in this step the grafted group loses L as HL to another O–H, changing the ligand L", "Core levels after a step on hydroxylated monoclinic HfO₂(-111), with 2.3 terminal OH and 2.3 bridging OH per nm²: Hf(OtBu)₄ loses one OtBu after another, the first as it arrives from the gas, changing the number of ligands already lost"], "slab": "The slab was cut from the bulk crystal, with 3 trilayers, of which the lowest is held. Water was split on it, at places that were sought with the learned potential PET-MAD and ranked in r²SCAN+rVV10. Its back has the same ending, which is held too. Here its cell has 80 O, 37 Hf, 28 H and 8 C in all, on 1.31 nm², which makes 0.76 of the added species per nm². A terminal OH can lean over to bridge two Hf at almost no change of energy, so an adsorbate can move it. On the like face of ZrO₂ every OH is bridging.", "definition": "A binding energy is the energy that takes one electron out of that atom's core shell, with the other electrons relaxed and the nuclei held, as in the main line of an X-ray photoelectron spectrum (XPS). It counts from the clean face's vacuum level, with the substrate's own lines held where they are on the clean face, as spectra are aligned in practice. A measured spectrum counts from the sample's Fermi level, and so lies several eV lower, so it's the distances between the lines here, the substrate's included, that compare with one. A shift is this line less the other, so that a positive one is a higher binding energy. Its initial-state part is the change in the depth of the shell's Kohn–Sham level without a hole, and its final-state part is the rest, which is negative where the hole is better screened. Satellites, multiplets and vibrations are left out.", "method": "Plane-wave PAW DFT in VASP 6.6.1, in r²SCAN, HSE06 and PBEsol, all on that one structure, with a cutoff of 450 eV, real-space projectors, Gaussian smearing of 0.05 eV, the Γ point, and the Coulomb kernel cut off across the vacuum. The PAW files are O, Hf_sv_GW, H and C. Each energy is the difference of two self-consistent total energies, with and without the hole (ΔSCF). The hole is spherical and has no spin, and the rest of the core is frozen. The runs have no spin. The electron leaves the slab. Our own classical correction turns the thin slab, with a hole in every cell, into a thick solid with one hole. It treats the hole as a charge in a layered dielectric (after Komsa and Pasquarello, Phys. Rev. Lett. 110, 095505, 2013), whose permittivity is the slab's own answer to a field in r²SCAN. With a hole the bands' fillings are held, with few or no empty bands, so VASP's warnings of too few bands and of their order are expected. The energy is minimised until a step gains under 3 meV, or for at most 16 steps (twice, if those still gain over 30), in PBEsol from the ground state's orbitals, and then in each other functional from the last one's. That aims at the state which grows out of the ground state, though where the hole pulls an empty level down, electrons can drift into it. Charges are Bader's, from critic2, and count the hole's own. They're only a rough guide to a shift, since a hole makes its atom's basin swell, and the border between two atoms of one element moves easily. So a species' gain of Bader electrons overstates what the hole draws from the slab, most of all where its atom is bonded to the surface. A bond here is a distance within about 0.4 Å of the sum of two covalent radii.", "scale": "The calculation gives only differences, so each functional is made to match one measured line of each element, which no shift depends on: Hf 4f7/2 at 14.2 eV from the Fermi level in hafnium (as given by the X-Ray Data Booklet), with HSE06 made to match r²SCAN on HfCl4 gas instead; O 1s at 539.9 eV in H2O gas (as given by Ozaki et al., 2016); C 1s at 290.84 eV in CH4 gas (as given by Wang and Chong, 2025). ", "known_errors": "Our lab check was on OH, water and small molecules on oxides, half of them on TiO₂. r²SCAN missed 14 measured shifts between two lines of one element in one sample by 0.30 eV on average, or 11% of their mean size (HSE06 by 0.31 eV and PBEsol by 0.29 eV), and by 1.1 at most, and had the right sign in 14 of the 14 of 0.2 eV or more. It missed 4 distances between lines of unlike elements by 0.34 eV on average, or 0.16% (HSE06 by 0.26 eV and PBEsol by 0.53 eV), and by 0.5 at most. That met our own marks. It had no case like this one, with such a species on this sort of substrate, so these values' errors may be larger. A transition metal's own line in a compound is less sure: r²SCAN missed 6 measured shifts of Ti, Cr, Fe and Co between gases by 0.45 eV on average, or 18% (HSE06 by 0.30 eV). The scale of Hf is set in a metallic crystal, and carries over to other materials less well. On such scales r²SCAN's binding energies of gases were off from measurements by -0.1 to +0.1 eV for Sn, -1.2 to -0.3 eV for Ti, -1.1 to -0.3 eV for Cr, +0.3 to +0.4 eV for Fe and +0.2 to +0.9 eV for Co (at most 0.3%), and no other element was tested. A distance between such a line and another element's has that error too, and shifts between like compounds should be surer. On the molecules by which we chose the PAW files, r²SCAN's shifts differed on average from those of all-electron PySCF, whose whole core relaxes, by 0.04 eV for Hf (2%; 3 molecules; 0.25 eV in the final-state part alone), 0.03 eV for O (2%; 8 molecules; 0.05 eV in the final-state part alone) and 0.05 eV for C (1%; 10 molecules; 0.03 eV in the final-state part alone). In tests on a few insulators and semiconductors, a line moved by 0.03 eV on average and 0.16 at most with the holes twice as far apart, at the same coverage (21 holes, in PBEsol); by 0.03 eV on average and 0.10 at most with a thicker slab (9 holes, in PBEsol); by 0.01 eV on average and 0.08 at most with a finer k-mesh (15 holes, in PBEsol); by 0.03 eV on average and 0.13 at most with a cutoff of 600 eV and exact projectors (9 holes, in r²SCAN). Between our thin slabs of one compound, the distance of the substrate's own lines from each other varies by up to about 0.4 eV (0.7 in SrTiO₃). No shift of a surface species from a free molecule was checked against measurements, and such a one also has the error of the face's vacuum level. The lines are for this coverage, and include the field of the species in the other cells. In three PBEsol tests outside metals, a quarter of the coverage moved a line by 0.14 to 0.37 eV, or 14 to 27% of the species' change to the vacuum level. A line also depends on its structure: bonds 0.02 Å shorter moved one molecule's Hf 4f by 0.22 eV.", "doubts_on_the_structure": ["Each line's atom is described by its bonds in the structure that was used."], "not_calculated": "The lines of 2 further sorts of atom in or beside the species.", "substrate": {"about": "Its own lines are of a hole on one atom near the clean slab's middle, which is only 5 Å under its outermost atoms, moved by their initial-state shifts to the mean of that element's atoms there.", "binding_energy_eV": {"Hf 4f7/2": {"r²SCAN": 21.33, "HSE06": 21.31, "PBEsol": 20.97}, "O 1s": {"r²SCAN": 535.2, "HSE06": 535.2, "PBEsol": 535.35}}, "standard_deviation_of_those_atoms'_levels_in_r²SCAN_eV": {"Hf": 0.05, "O": 0.21}, "electronic_permittivity_in_the_slab's_middle_in_r²SCAN": 4.5, "change_of_the_vacuum_level_from_the_clean_face's_in_r²SCAN_eV": -0.53}, "lines": [{"line": "Hf 4f7/2", "atom": "Hf1", "which_is": "Hf in C8H18HfO2, bonded to 2 O, and to 3 O of the surface", "atoms_like_it_with_itself": 1, "bond_lengths_ang": {"O": [1.92, 2.12], "surface O": [1.92, 2.03, 2.28]}, "height_over_the_clean_face's_outermost_heavy_atom_ang": 0.4, "binding_energy_eV": {"r²SCAN": 21.0, "HSE06": 21.0, "PBEsol": 20.66}, "shifts": [{"from": "the substrate's own line", "eV": {"r²SCAN": -0.33, "HSE06": -0.3, "PBEsol": -0.31}, "initial-state_part_in_r²SCAN_eV": -0.54, "final-state_part_in_r²SCAN_eV": 0.21}, {"from": "free Hf(OtBu)4's Hf bonded to 4 O", "eV": {"r²SCAN": -0.08, "HSE06": -0.09, "PBEsol": -0.11}, "initial-state_part_in_r²SCAN_eV": 0.96, "final-state_part_in_r²SCAN_eV": -1.04}], "in_r²SCAN": {"bader_charge_without_and_with_the_hole_e": [2.53, 2.66], "species'_gain_of_bader_electrons_with_the_hole": 0.52, "correction_for_the_hole's_images_already_included_eV": 2.68}}, {"line": "O 1s", "atom": "O2", "which_is": "O in C8H18HfO2, bonded to C and Hf, and to Hf of the surface", "atoms_like_it_with_itself": 1, "bond_lengths_ang": {"C": [1.46], "Hf": [2.12], "surface Hf": [2.26]}, "height_over_the_clean_face's_outermost_heavy_atom_ang": 0.5, "binding_energy_eV": {"r²SCAN": 535.95, "HSE06": 535.97, "PBEsol": 536.05}, "shifts": [{"from": "the substrate's own line", "eV": {"r²SCAN": 0.74, "HSE06": 0.77, "PBEsol": 0.7}, "initial-state_part_in_r²SCAN_eV": 0.19, "final-state_part_in_r²SCAN_eV": 0.55}, {"from": "free Hf(OtBu)4's O bonded to C and Hf", "eV": {"r²SCAN": -0.28, "HSE06": -0.23, "PBEsol": -0.3}, "initial-state_part_in_r²SCAN_eV": 0.78, "final-state_part_in_r²SCAN_eV": -1.06}], "in_r²SCAN": {"bader_charge_without_and_with_the_hole_e": [-1.24, -0.74], "species'_gain_of_bader_electrons_with_the_hole": 0.24, "correction_for_the_hole's_images_already_included_eV": 2.72}}, {"line": "C 1s", "atom": "C3", "which_is": "C in C8H18HfO2, bonded to O and 3 C", "atoms_like_it_with_itself": 2, "bond_lengths_ang": {"O": [1.46], "C": [1.51, 1.53, 1.53]}, "height_over_the_clean_face's_outermost_heavy_atom_ang": 1.7, "binding_energy_eV": {"r²SCAN": 291.35, "HSE06": 291.45, "PBEsol": 291.38}, "shifts": [{"from": "free Hf(OtBu)4's C bonded to O and 3 C", "eV": {"r²SCAN": -0.41, "HSE06": -0.4, "PBEsol": -0.47}, "initial-state_part_in_r²SCAN_eV": 0.56, "final-state_part_in_r²SCAN_eV": -0.97}], "in_r²SCAN": {"bader_charge_without_and_with_the_hole_e": [0.52, -0.57], "species'_gain_of_bader_electrons_with_the_hole": 0.17, "correction_for_the_hole's_images_already_included_eV": 2.85}}, {"line": "O 1s", "atom": "O4", "which_is": "O in C8H18HfO2, bonded to C and Hf", "atoms_like_it_with_itself": 1, "bond_lengths_ang": {"C": [1.43], "Hf": [1.92]}, "height_over_the_clean_face's_outermost_heavy_atom_ang": 2.2, "binding_energy_eV": {"r²SCAN": 536.05, "HSE06": 536.03, "PBEsol": 536.16}, "shifts": [{"from": "the substrate's own line", "eV": {"r²SCAN": 0.85, "HSE06": 0.84, "PBEsol": 0.81}, "initial-state_part_in_r²SCAN_eV": 0.15, "final-state_part_in_r²SCAN_eV": 0.7}, {"from": "free Hf(OtBu)4's O bonded to C and Hf", "eV": {"r²SCAN": -0.17, "HSE06": -0.17, "PBEsol": -0.19}, "initial-state_part_in_r²SCAN_eV": 0.74, "final-state_part_in_r²SCAN_eV": -0.91}], "in_r²SCAN": {"bader_charge_without_and_with_the_hole_e": [-1.22, -0.71], "species'_gain_of_bader_electrons_with_the_hole": 0.23, "correction_for_the_hole's_images_already_included_eV": 2.89}}, {"line": "C 1s", "atom": "C5", "which_is": "C in C8H18HfO2, bonded to 3 H and C", "atoms_like_it_with_itself": 6, "bond_lengths_ang": {"H": [1.09, 1.09, 1.09], "C": [1.53]}, "height_over_the_clean_face's_outermost_heavy_atom_ang": 2.8, "binding_energy_eV": {"r²SCAN": 289.65, "HSE06": 289.69, "PBEsol": 289.62}, "shifts": [{"from": "free Hf(OtBu)4's C bonded to 3 H and C", "eV": {"r²SCAN": -0.38, "HSE06": -0.36, "PBEsol": -0.44}, "initial-state_part_in_r²SCAN_eV": 0.47, "final-state_part_in_r²SCAN_eV": -0.85}], "in_r²SCAN": {"bader_charge_without_and_with_the_hole_e": [-0.05, -1.11], "species'_gain_of_bader_electrons_with_the_hole": 0.14, "range_of_the_like_atoms'_initial-state_shifts_from_this_one_eV": [-0.09, 0.17], "correction_for_the_hole's_images_already_included_eV": 2.97}}, {"line": "Hf 4f7/2", "atom": "Hf6", "which_is": "surface Hf bonded to 6 O, and to O of the species", "atoms_like_it_with_itself": 1, "bond_lengths_ang": {"O": [2.06, 2.09, 2.09, 2.17, 2.31, 2.31], "species O": [2.26]}, "height_over_the_clean_face's_outermost_heavy_atom_ang": -1.7, "binding_energy_eV": {"r²SCAN": 21.59, "HSE06": 21.62, "PBEsol": 21.2}, "shifts": [{"from": "the substrate's own line", "eV": {"r²SCAN": 0.26, "HSE06": 0.31, "PBEsol": 0.23}, "initial-state_part_in_r²SCAN_eV": 0.26, "final-state_part_in_r²SCAN_eV": 0.0}], "in_r²SCAN": {"bader_charge_without_and_with_the_hole_e": [2.66, 2.79], "correction_for_the_hole's_images_already_included_eV": 2.47}}, {"line": "O 1s", "atom": "O7", "which_is": "surface O bonded to 3 Hf, and to Hf of the species", "atoms_like_it_with_itself": 1, "bond_lengths_ang": {"Hf": [2.11, 2.31, 2.37], "species Hf": [2.28]}, "height_over_the_clean_face's_outermost_heavy_atom_ang": -1.0, "binding_energy_eV": {"r²SCAN": 535.35, "HSE06": 535.39, "PBEsol": 535.46}, "shifts": [{"from": "the substrate's own line", "eV": {"r²SCAN": 0.14, "HSE06": 0.19, "PBEsol": 0.11}, "initial-state_part_in_r²SCAN_eV": 0.17, "final-state_part_in_r²SCAN_eV": -0.03}], "in_r²SCAN": {"bader_charge_without_and_with_the_hole_e": [-1.37, -0.83], "correction_for_the_hole's_images_already_included_eV": 2.51}}, {"line": "O 1s", "atom": "O8", "which_is": "surface O bonded to 2 Hf, and to Hf of the species", "atoms_like_it_with_itself": 1, "bond_lengths_ang": {"Hf": [2.12, 2.14], "species Hf": [2.03]}, "height_over_the_clean_face's_outermost_heavy_atom_ang": -0.7, "binding_energy_eV": {"r²SCAN": 535.13, "HSE06": 535.14, "PBEsol": 535.27}, "shifts": [{"from": "the substrate's own line", "eV": {"r²SCAN": -0.07, "HSE06": -0.06, "PBEsol": -0.08}, "initial-state_part_in_r²SCAN_eV": -0.16, "final-state_part_in_r²SCAN_eV": 0.09}], "in_r²SCAN": {"bader_charge_without_and_with_the_hole_e": [-1.3, -0.79], "correction_for_the_hole's_images_already_included_eV": 2.55}}, {"line": "O 1s", "atom": "O9", "which_is": "surface O bonded to Hf, and to Hf of the species", "atoms_like_it_with_itself": 1, "bond_lengths_ang": {"Hf": [2.0], "species Hf": [1.92]}, "height_over_the_clean_face's_outermost_heavy_atom_ang": 0.0, "binding_energy_eV": {"r²SCAN": 534.49, "HSE06": 534.46, "PBEsol": 534.63}, "shifts": [{"from": "the substrate's own line", "eV": {"r²SCAN": -0.72, "HSE06": -0.73, "PBEsol": -0.72}, "initial-state_part_in_r²SCAN_eV": -0.78, "final-state_part_in_r²SCAN_eV": 0.06}], "in_r²SCAN": {"bader_charge_without_and_with_the_hole_e": [-1.22, -0.73], "correction_for_the_hole's_images_already_included_eV": 2.61}}], "agreement_of_the_functionals": {"shifts_whose_sign_they_agree_on": 10, "shifts_whose_sign_they_disagree_on": 0, "other_shifts_within_0.1_eV_of_zero_in_one_or_more": 2, "their_mean_span": "0.05 eV, or 14% of the shifts' mean size"}, "clean_face's_top_atoms'_binding_energies_in_r²SCAN_eV": ["O bonded to H and Hf, 0.0 Å deep: 535.96", "Hf bonded to 7 O, 1.9 Å deep: 21.28", "Hf bonded to 7 O, 2.2 Å deep: 21.59", "O bonded to H and 2 Hf, 0.6 Å deep: 536.22", "O bonded to 3 Hf, 1.3 Å deep: 534.75", "O bonded to 3 Hf, 1.2 Å deep: 535.15", "Hf bonded to 6 O, 1.9 Å deep: 21.52", "O bonded to 4 Hf, 2.8 Å deep: 535.51", "O bonded to 3 Hf, 2.0 Å deep: 534.75", "O bonded to 3 Hf, 1.7 Å deep: 535.11", "O bonded to 3 Hf, 3.2 Å deep: 535.19"], "structure": {"about": "In Å, with z along the outward normal. The atoms with lines are numbered, and the rest of the species and the slab's nearest atoms follow.", "cell_ang": [[11.87, 0.0, 0.0], [-4.945, 11.033, 0.0], [0.0, 0.0, 26.0]], "atoms": ["Hf1 0.00 0.00 0.00", "O2 2.12 0.11 0.08", "C3 2.78 0.57 1.30", "O4 -0.69 -0.41 1.74", "C5 2.56 -0.50 2.37", "Hf6 2.49 0.14 -2.15", "O7 0.97 -1.47 -1.45", "O8 -1.63 -0.51 -1.11", "O9 -0.22 1.86 -0.43", "C 2.19 1.91 1.73", "C 4.26 0.70 1.03", "H 1.13 1.82 2.00", "H 2.72 2.28 2.61", "H 2.28 2.63 0.92", "H 3.07 -0.22 3.29", "H 1.50 -0.64 2.59", "H 2.97 -1.45 2.03", "H 4.65 -0.27 0.70", "H 4.44 1.46 0.27", "H 4.79 0.99 1.94", "C -1.44 -0.79 3.97", "C -1.87 -0.61 2.52", "C -2.75 0.63 2.37", "C -2.59 -1.85 1.99", "H -2.31 -0.95 4.61", "H -0.78 -1.66 4.05", "H -0.90 0.09 4.32", "H -3.66 0.54 2.96", "H -3.05 0.76 1.32", "H -2.21 1.52 2.68", "H -3.50 -2.04 2.57", "H -1.94 -2.72 2.07", "H -2.87 -1.71 0.95", "Hf -0.10 2.47 -2.33", "O 4.47 0.69 -2.29", "H 6.26 0.66 -0.29", "O 2.47 -0.25 -4.21", "O 2.06 2.16 -1.88", "Hf -0.69 -1.47 -2.74", "Hf -3.39 0.32 -1.99", "O 3.63 -1.71 -2.01", "O 4.64 3.26 -1.09", "O 0.37 0.52 -3.00", "Hf 2.29 -3.32 -2.11", "O 6.67 -0.09 -0.73", "O 0.52 -3.26 -3.26", "O -2.38 -0.55 -3.60", "O -2.11 1.93 -2.38", "O -1.82 -3.09 -2.22", "H 5.15 4.01 -0.69", "O 7.65 -1.71 -2.06", "O -1.16 4.32 -2.11", "Hf 5.72 2.28 -2.71", "Hf 5.63 -1.11 -2.42", "Hf 2.95 4.02 -2.17", "Hf 0.72 0.65 -5.11", "O 7.46 2.32 -1.59"]}, "run_times": ["the ground state of a slab in VASP, in PBEsol and then r²SCAN and then HSE06, with its answer to a field (153 atoms): 4,110 s on 16 vCPUs (Intel Xeon).", "a core hole of a slab in VASP, in PBEsol and then r²SCAN and then HSE06, 9 runs (153 atoms): 2,103 to 3,354 s each on 16 vCPUs (AMD EPYC, Intel Xeon)."]}